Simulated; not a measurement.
{"formula": "K3SnGe2Br9", "space_group": "P-3m1", "property": "relaxed structure and formation energy", "method": {"name": "r²SCAN+rVV10", "program": "dft"}, "notes": ["A learned potential took the relaxation's first steps, and DFT finished it. No distortion of lower symmetry was looked for, except any that an order of spins or orbitals brings, so the crystal may be unstable against one.", "The values with spin–orbit coupling rest on a further run, with no atom moved. All the others leave it out.", "The hull is built from a list of measured and predicted phases of these elements, in the same method. Most of those were relaxed by a learned potential and then loosely by DFT, which in a few left the potential's cell as it was.", "A label such as K1 counts that element's sites, in the structure's order.", "Our list of phases has no other structure of this formula, so none was compared.", "Its two gaps alone don't show whether spin–orbit coupling has inverted the bands.", "With spin–orbit coupling a gap in r²SCAN+rVV10 is usually too narrow, unless the bands are inverted, so it needn't be nearer the real one than the gap without."], "caution": "Some of these results are doubtful; see the notes after them.", "structure": {"cell": {"a": 7.777, "c": 9.783}, "sites": [["K", "1a", 0, 0, 0], ["K", "2d", "1/3", "2/3", 0.2798], ["Sn", "1b", 0, 0, 0.5], ["Ge", "2d", "1/3", "2/3", 0.8344], ["Br", "3e", 0.5, 0, 0], ["Br", "6i", 0.1685, 0.8315, 0.679]], "relaxed_in": "r²SCAN+rVV10", "before_relaxation": {"source": "a calculated one from the Alexandria database", "space_group": "P-3m1", "cell": {"a": 7.912, "c": 9.995}, "sites": [["K", "1a", 0, 0, 0], ["K", "2d", "1/3", "2/3", 0.2696], ["Sn", "1b", 0, 0, 0.5], ["Ge", "2d", "1/3", "2/3", 0.8324], ["Br", "3e", 0.5, 0, 0], ["Br", "6i", 0.1678, 0.8322, 0.6804]]}}, "values": {"formation_energy_eV_per_atom": -1.144, "energy_above_hull_meV_per_atom": 71, "cohesive_energy_eV_per_atom": 2.99, "band_gap_eV": 0.45, "gap_is_direct": true, "least_direct_gap_eV": 0.45, "density_g_per_cm3": 3.57, "volume_Å3_per_atom": 34.16, "magnetic_order": "none", "formation_energy_with_spin_orbit_eV_per_atom": -1.14, "band_gap_with_spin_orbit_eV": 0.23, "least_direct_gap_with_spin_orbit_eV": 0.23, "dimensions_of_bonding": 3, "is_polar": false, "nearest_neighbours_Å": {"Ge–Br": 2.69, "Sn–Br": 2.87, "K–Br": 3.54}, "neighbours": {"K1": "12 Br (6 at 3.87 and 6 at 3.89 Å) [KBr₁₂ cuboctahedron]", "K2": "9 Br (3 at 3.54 and 6 at 3.91 Å) [3 more Br at 4.49 Å]", "Sn": "6 Br at 2.87 Å [SnBr₆ octahedron, angles 87 to 93°]", "Ge": "6 Br (3 at 2.69 and 3 at 2.77 Å) [GeBr₆ octahedron]", "Br1": "2 Ge at 2.77 Å (180° apart) and 4 K (2 at 3.54 and 2 at 3.89 Å)", "Br2": "1 Ge at 2.69 Å, 1 Sn at 2.87 Å (Ge–Br–Sn 177°) and 3 K (1 at 3.87 and 2 at 3.91 Å)"}, "lowest_mixture_of_other_formulas": [{"formula": "K3Ge2Br7", "space_group": "P2_1/c", "share_of_atoms": 0.4, "formation_energy_eV_per_atom": -1.308, "structure_is_by_analogy": true}, {"formula": "KGeBr3", "space_group": "P2_1/m", "share_of_atoms": 0.333, "formation_energy_eV_per_atom": -1.161, "structure_is_from": "the Materials Project"}, {"formula": "KSn2Br5", "space_group": "I4/mcm", "share_of_atoms": 0.267, "formation_energy_eV_per_atom": -1.143, "structure_is_from": "the Materials Project"}], "energy_above_that_mixture_meV_per_atom": 71}, "notes_on_the_results": {"notes": ["With a gap as narrow as this crystal's, r²SCAN+rVV10 can put the wrong valley lowest, as it does in Ge.", "Through its 6 Br, Sn shares corners with 6 Ge. Through its 6 Br, Ge shares corners with 3 Sn and 3 Ge (Ge–Br–Ge 180°). That count leaves out K.", "The formation energy is relative to bcc K, grey Sn, diamond Ge and solid Br₂.", "No moments survive from a start with parallel spins.", "The band gap is direct, at A.", "In r²SCAN+rVV10, a gap as narrow as this crystal's is often half the real one, or less."], "on_the_method": {"known_error": "On compounds with a large volume per atom in our tests, it missed measured formation enthalpies by 0.06 eV per atom and volumes by 1.7% on average. Its competing phases and elements may have used any of our builds. Put on one zero, their energies agreed within 0.13 meV per atom in nine of ten, but about one magnetic run in fifty ended in another state."}}, "run_times": {"relaxation_and_ground_state": ["The learned potential PET-MAD, first guess at the structure, which DFT may not use (15 atoms): 11 s on 4 vCPUs (AMD EPYC).", "r²SCAN+rVV10 single point, 2 runs (15 atoms): 12 s (36 k-points) and 29 s (18 k-points, spin-polarised) on 4 vCPUs (Intel Xeon).", "r²SCAN+rVV10 relaxation, 2 runs (15 atoms): 5 s (100 k-points, 4 steps) and 12 s (36 k-points, 6 steps) on 16 vCPUs.", "r²SCAN+rVV10 single point with band energies (15 atoms, 4×4×4 k-mesh, bands at 38 k-points): 17 s on 16 vCPUs (Intel Xeon).", "r²SCAN+rVV10 single point with band energies (15 atoms, 4×4×4 k-mesh, bands at 3 k-points): 21 s on 4 vCPUs (Intel Xeon).", "r²SCAN+rVV10+SOC single point with band energies, 2 runs (15 atoms, 36 k-points): 15 s (bands at 7 k-points) and 20 s (with a search for the band edges over many further k-points) on 16 vCPUs (Intel Xeon).", "Together these used 23 vCPU-minutes."]}}